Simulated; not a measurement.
{"formula": "FeGeO", "space_group": "Amm2", "property": "magnetic moments under pressure", "method": {"name": "r²SCAN, from cells of slightly less and more volume with the shape and atoms relaxed, at 0 K", "program": "dft", "known_error": "In our tests of r²SCAN on three strongly magnetic metals, the net moment's fall with pressure was within 12% of the measured one in two of them, but three times too small in YFe₂, and in 29 crystals whose d ln m/d ln V was 1 or more, another meta-GGA found no magnetic order in half, and typically differed by a factor of two in the rest."}, "notes": ["The remaining notes are on the crystal's structure and ground state.", "Without a U, r²SCAN can turn an insulating oxide or halide with moments into a metal.", "r²SCAN can give a metal moments that are too large, or that the real one lacks, and can choose the wrong order."], "caution": "The crystal's structure or ground state is in some doubt; see the notes after the results.", "values": {"log_moment_slope_with_log_volume": 0.4, "hydrostatic_bulk_modulus_GPa": 94.2}, "structure": {"cell": {"a": 10.194, "b": 2.859, "c": 5.404}, "sites": [["Fe", "4c", 0.1963, 0, 0], ["Ge", "2a", 0, 0, 0.3315], ["Ge", "2b", 0.5, 0, 0.7006], ["O", "4c", 0.2894, 0, 0.6921]], "relaxed_in": "r²SCAN", "starting_structure": "a calculated one from the Alexandria database"}, "ground_state": {"method": "r²SCAN", "program": "dft", "energy_above_hull_meV_per_atom": 300, "magnetic_order": "antiferromagnetic"}, "notes_on_the_results": {"notes": ["With 2% less and more volume (steps of 0.02 in ln V), and the shape and atoms relaxed, in the same magnetic order, the pressure changes by +1.91 and −1.85 GPa, which is a bulk modulus of 94.2 GPa. Each 1% of volume changes a by 0.26%, b by 0.38% and c by 0.36%.", "The integral of the spin density's size, which is 1.24 μB per atom, changes by −0.86% when squeezed and by +0.73% when stretched, so d ln m/d ln V is 0.40.", "The remaining notes are on the crystal's structure and ground state.", "Against the structure on which the magnetic orders were first compared, the lowest one's relaxation strains the crystal by up to 3.9% and shifts atoms by up to 0.09 Å."]}, "run_times": {"this_property": ["r²SCAN relaxation in a fixed cell, 9 runs (12 atoms, 560 k-points, spin-polarised): from 36 s (2 steps) to 65 s (4 steps) on 16 vCPUs (AMD EPYC), summing to 7.3 min."]}}